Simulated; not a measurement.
{"formula": "Ca6In5Ge", "space_group": "Cmmm", "property": "Bader charges", "method": {"name": "r²SCAN, with Bader's analysis of the density", "program": "our DFT code", "known_error": "In our tests on over 100 crystals, our DFT code's and VASP's mean charges of an element differed by 0.01 e in the median, and by about 0.3 e at most, in perchlorates, where our DFT code's match a calculation with all the electrons."}, "notes": ["Sites are numbered by element in the order of the structure's list, and are given only where an element's atoms differ by 0.05 e or more.", "A Bader charge is not an oxidation state: in a salt it's usually smaller, and in an alloy it also counts how the atoms share the space.", "Our own script averages the atoms' charges, and gives any maximum of the density on a bond between two like atoms of a non-metal or metalloid to those atoms.", "Electrons between the atoms, as in an electride, count as an atom's unless the density has a maximum there."], "structure": {"cell": {"a": 5.413, "b": 16.436, "c": 7.388}, "sites": [["Ca", "4k", 0, 0, 0.2642], ["Ca", "8n", 0, 0.3426, 0.2554], ["In", "2b", 0.5, 0, 0], ["In", "4i", 0, 0.1728, 0], ["In", "4j", 0, 0.1807, 0.5], ["Ge", "2c", 0.5, 0, 0.5]], "relaxed_in": "r²SCAN", "starting_structure": "a calculated one from the Alexandria database"}, "values": {"mean_charges_e": {"Ca": 1.31, "In": -1.21, "Ge": -1.81}, "charges_of_unlike_sites_e": {"In1": -1.33, "In2": -1.17, "In3": -1.18}, "mean_basin_volumes_Å3": {"Ca": 15.3, "In": 39.4, "Ge": 39.5}}, "ground_state": {"method": "r²SCAN", "program": "our DFT code", "energy_above_hull_meV_per_atom": 49, "magnetic_order": "none"}, "run_times": {"this_property": ["Our DFT code, r²SCAN single point with Bader charges (12 atoms, 270 k-points): 11 s on 16 vCPUs (AMD EPYC)."]}}